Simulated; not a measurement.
{"formula": "CsMnHP3O10", "space_group": "C2", "property": "refractive index and optical absorption", "method": {"name": "r²SCAN+U by independent particles, moved to HSE06's gap, without excitons, local fields, phonons or spin–orbit coupling", "program": "dft", "known_error": "We have no test on magnets, and in our tests on 54 other crystals with direct gaps over 1.2 eV, it missed the refractive index measured below the gap by 3% on average."}, "notes": ["The onsets share the error of HSE06's gap. In our tests on 44 magnetic insulators of 3d metals, HSE06 missed the measured gap, mostly an edge of absorption, by 0.7 eV on average, and was usually too wide.", "The remaining notes are on the crystal's structure and ground state.", "In our tests on oxides, the gap in r²SCAN with a U missed measured ones by 0.5 eV on average, and was about as often too wide as too narrow.", "r²SCAN+U can choose the wrong magnetic order, or give one to a crystal that really has none."], "caution": "Some of these results are doubtful; see the notes after them.", "values": {"refractive_index_at_long_wavelengths": 1.6, "electronic_permittivity": 2.57, "refractive_index_at_589_nm": 1.63, "refractive_index_at_589_nm_by_polarisation": {"nearly perpendicular to the ab plane": 1.55, "along b": 1.65, "at 6° from a": 1.67}, "birefringence_at_long_wavelengths": 0.097, "birefringence_at_589_nm": 0.12, "abbe_number": 26, "onset_of_direct_absorption_at_1_per_μm_eV": 3.23, "onset_above_band_gap_eV": 0.38, "onset_of_direct_absorption_at_10_per_μm_eV": 6.6, "direct_absorption_at_589_nm_per_μm": 0, "efficiency_of_an_ideal_solar_cell_0.5_μm_thick_by_direct_absorption_percent": 2.2}, "structure": {"cell": {"a": 8.998, "b": 8.678, "c": 6.55, "beta": 113.43}, "sites": [["Cs", "2a", 0, 0, 0], ["Mn", "2b", 0, 0.6671, 0.5], ["H", "2b", 0, 0.2516, 0.5], ["P", "2a", 0, 0.5675, 0], ["P", "4c", 0.177, 0.3836, 0.3931], ["O", "4c", 0.0532, 0.2563, 0.359], ["O", "4c", 0.0653, 0.6553, 0.8584], ["O", "4c", 0.1414, 0.4526, 0.1493], ["O", "4c", 0.1492, 0.8314, 0.5204], ["O", "4c", 0.1634, 0.5139, 0.5408]], "relaxed_in": "r²SCAN+U (U = 1.7 eV on Mn)", "starting_structure": "a measured one from the Crystallography Open Database"}, "ground_state": {"method": "r²SCAN+U", "program": "dft", "energy_above_hull_meV_per_atom": 0, "magnetic_order": "antiferromagnetic"}, "notes_on_the_results": {"notes": ["Every transition is moved up by 1.67 eV, which makes the least direct gap 3.21 eV, as in HSE06. The band gap in HSE06 is 2.85 eV, and without phonons nothing is absorbed between the two.", "The transition across r²SCAN+U's least direct gap is forbidden or nearly so: its Kane energy 2|p|²/m is under 0.01 eV. No transition at that point up to 3.0 eV higher has a mean Kane energy of 1 eV.", "Some polarisation reaches 1 per μm at 3.22 eV, and at 5.69 eV all of them do, a spread of 2.47 eV. The first polarisation lies at 4° from a and the last perpendicular to the ab plane, 86° apart.", "Up to 10 eV, the mean ε₂, smoothed, has peaks of 0.48 at 3.8 eV, 0.48 at 4.4 eV, 0.36 at 5.4 eV and 0.95 at 8.0 eV.", "Sunlight (AM1.5G) offers 2.7 mA/cm² above the band gap of 2.85 eV, of which a film 500 nm thick on a mirror, with no reflection at its front, absorbs 1.0 by direct transitions. With only the radiative loss of a perfect absorber with that gap, a film's efficiency would be 2.2%. With so indirect a gap a real film also absorbs with a phonon's help, as silicon does, and could be far more efficient. That is as uncertain as the absorption near the edge.", "The shift exceeds the gap that it corrects, so the strength of the absorption near the edge is uncertain. Where that absorption is strong, the index is uncertain too, even at long wavelengths. In a magnet one shift for all transitions is crude, and those within an ion's own shell, which colour many such crystals, are missing."]}, "run_times": {"this_property": ["HSE06 single point with band energies (32 atoms, 18 k-points, bands at 4 k-points, spin-polarised): 1.8 min on 16 vCPUs (AMD EPYC).", "r²SCAN+U single point with independent-particle optics, 2 runs (32 atoms, 96 k-points, spin-polarised): 64 s (1 k-point for the optics, 56 empty bands) and 32 min (109 empty bands) on 16 vCPUs (AMD EPYC).", "Together these used 9.4 vCPU-hours."]}}